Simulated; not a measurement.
{"formula": "LaIr2Si4", "space_group": "Pnma", "property": "plasma frequency and Fermi velocity", "method": {"name": "r²SCAN", "program": "The DFT code and BoltzTraP2 26.3.1", "known_error": "In our tests on 28 metals, its plasma frequencies missed the measured ones by 13% in the median and were mostly too high, most of all in the magnets Fe and FeSn, at 1.7 and 2.6 times the measured."}, "notes": ["BoltzTraP2 interpolated the bands from 1480 irreducible k-points. The sums over the Fermi surface are at 300 K, without spin–orbit coupling. The plasma frequency is Drude's, unscreened. All electrons are taken to have one mean free path λ, which isn't calculated. Correlations that make electrons heavier are left out."], "values": {"plasma_frequency_eV": 3.02, "rms_fermi_velocity_1e5_m_per_s": 5.46, "resistivity_times_mean_free_path_1e-16_ohm_m2": 30.3, "lowest_plasma_frequency_eV": 1.64, "highest_plasma_frequency_eV": 4.5, "resistivity_times_mean_free_path_along_best_axis_1e-16_ohm_m2": 14.0, "resistivity_times_mean_free_path_along_worst_axis_1e-16_ohm_m2": 93.4}, "structure": {"cell": {"a": 16.976, "b": 4.205, "c": 6.492}, "sites": [["La", "4c", 0.1409, 0.25, 0.0116], ["Ir", "4c", 0.21, 0.25, 0.4929], ["Ir", "4c", 0.4674, 0.25, 0.2442], ["Si", "4c", 0.0649, 0.25, 0.5362], ["Si", "4c", 0.3034, 0.25, 0.7909], ["Si", "4c", 0.3205, 0.25, 0.1866], ["Si", "4c", 0.4707, 0.25, 0.6401]], "relaxed_in": "r²SCAN", "starting_structure": "a calculated one from the Alexandria database"}, "ground_state": {"method": "r²SCAN", "program": "dft", "energy_above_hull_meV_per_atom": 105, "magnetic_order": "none"}, "notes_on_the_results": {"notes": ["The plasma frequency is 4.50 eV along b, 2.11 along c and 1.64 along a, with a root mean square of 3.02. On their own k-mesh, these sums have 0.19 states per eV and atom at the Fermi level.", "The resistivity times λ is 14.0 × 10⁻¹⁶ Ω m² along b, 58.7 along c and 93.4 along a, with a harmonic mean of 30.3."]}, "run_times": {"this_property": ["r²SCAN single point with band energies, 10 runs (28 atoms, 100 k-points): from 39 s (bands at 96 k-points) to 2.2 min (bands at 740 k-points) on 16 vCPUs (Intel Xeon), summing to 16 min.", "BoltzTraP2, band interpolation and Boltzmann transport, 5 runs (28 atoms, 10 bands): from 2 s (42 irreducible k-points) to 11 s (1,480 irreducible k-points) on 4 vCPUs (AMD EPYC), summing to 21 s.", "Together these used 4.2 vCPU-hours."]}}